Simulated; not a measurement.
{"formula": "YPO4", "space_group": "I4_1/amd", "property": "relaxed structure and ground state", "method": {"name": "r²SCANh", "program": "dft", "in_general": "The crystal is relaxed with density functional theory in a plane-wave PAW code, using r²SCANh, a hybrid of r²SCAN with a tenth of exact exchange, with spin. DFT starts from a learned potential's guess (PET-MAD or PET-OMat) where that lies near the starting structure, and from the starting structure too where the guess goes far. A few collinear magnetic orders are tried wherever a moment survives, and the relaxation keeps the starting symmetry unless such an order lowers it. All this is at 0 K, for perfectly ordered crystals, without zero-point energy, spin–orbit coupling, a Hubbard U or long-range dispersion forces. Here r²SCAN relaxes each crystal first and searches its magnetic orders. r²SCANh then relaxes it again on a coarser k-mesh, and its energy is corrected to the usual mesh by the change that r²SCAN shows between the two. That leaves an error of about 2 meV per atom in an insulator, and up to 20 in a metal. Where both functionals give a crystal no moments and a gap of over 0.15 eV, and r²SCAN shows that the coarser mesh displaces its structure, that is corrected in the same way."}, "structure": {"origin_choice": 2, "cell": {"a": 6.892, "c": 6.012}, "sites": [["Y", "4a", 0, 0.75, 0.125], ["P", "4b", 0, 0.25, 0.375], ["O", "16h", 0, 0.0756, 0.2158]], "relaxed_in": "r²SCANh", "starting_structure": "a measured one from the Crystallography Open Database", "before_relaxation": {"space_group": "I4_1/amd", "origin_choice": 2, "cell": {"a": 6.882, "c": 6.018}, "sites": [["Y", "4a", 0, 0.75, 0.125], ["P", "4b", 0, 0.25, 0.375], ["O", "16h", 0, 0.0749, 0.2147]]}}, "values": {"volume_Å3_per_atom": 11.9, "density_g_per_cm3": 4.28, "formation_energy_eV_per_atom": -3.335, "band_gap_eV": 7.58, "least_direct_gap_eV": 7.78, "magnetic_order": "none"}, "measured": ["Measured at an unlisted temperature: a = 6.882 Å and c = 6.018 Å (Milligan et al., Inorganica Chimica Acta 60, 39, 1982; COD 1530427). The relaxed volume is 0.2% larger. In the measured cell, the relaxed fractional coordinates put every atom within 0.01 Å of its measured place."], "notes_on_the_results": {"notes": ["Relaxed YPO₄: space group I4_1/amd, 12 atoms in the primitive cell, 11.90 Å³ per atom, 4.28 g/cm³", "Neighbours: Y has 8 O (4 at 2.31 and 4 at 2.38 Å) [distorted YO₈ triangular dodecahedron]. P has 4 O at 1.54 Å. O has 1 P at 1.54 Å and 2 Y at 2.31 and 2.38 Å. The shortest Y–Y distance is 3.76 Å.", "Formation energy: −3.335 eV per atom, from hcp Y (space group P6_3/mmc, ferromagnetic in the lowest state that our search found in r²SCANh, unlike the real metal; the moments lower it by about 75 meV per atom), black P (space group Cmce; measured enthalpies usually start from red P or else from white P, which lies higher) and O₂ molecules.", "Magnetism: no moments.", "r²SCAN had relaxed the crystal to 11.97 Å³ per atom.", "Band gap (r²SCANh): 7.58 eV, indirect, from Γ to a point near k = (0.33, 0.33, 0). The least direct gap is 7.78 eV, at a point near k = (0.19, 0.19, 0). On this structure r²SCAN's gap is 6.61 eV, and its least direct gap is 6.81 eV. Here k is in the reciprocal axes of the conventional cell."]}, "run_times": {"this_calculation": ["r²SCAN single point, 4 runs (12 atoms): from 3 s (3×3×3 k-mesh) to 6 s (256 k-points) on 4 vCPUs (AMD EPYC), summing to 20 s.", "r²SCAN relaxation (12 atoms, 4×4×4 k-mesh, 5 steps): 7 s on 4 vCPUs (AMD EPYC).", "r²SCANh relaxation (12 atoms, 3×3×3 k-mesh, 5 steps): 27 s on 16 vCPUs (Intel Xeon).", "r²SCAN single point with band energies, 3 runs (12 atoms, 4×4×4 k-mesh): from 4 s (bands at 10 k-points) to 7 s (bands at 61 k-points) on 4 vCPUs (AMD EPYC), summing to 16 s.", "r²SCANh single point with band energies (12 atoms, 32 k-points, bands at 3 k-points): 10 s on 16 vCPUs (AMD EPYC).", "Together these used 13 vCPU-minutes."]}}